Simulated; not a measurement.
{"capacitor": "A film of wurtzite Al₀.₈₆Sc₀.₁₄N (0001), 8 cation planes thick, at the polar bulk's lattice, between V-ended VN(111) electrodes", "model": "It's a periodic stack at 0 K, which starts as one domain with abrupt, coherent interfaces, though the search may move their outermost anions. One slab of the electrode joins the film's top to the next image's bottom, which shorts the capacitor. The cell's area is 60.9 Å², each plane has 7 of the film's cations, and the electrodes are strained onto it. The alloy is one ordered arrangement, with the same composition in every layer, and its rarer cations in zigzag chains of neighbours across the film, so its gap can differ from a random alloy's. Unless a change is named, the film starts stoichiometric, in whole bilayers. Polarisation is counted from the flat, layered form's, so it points to the metal-polar face.", "method": "Plane-wave PAW DFT in VASP 6.6.1 at 520 eV, with 4 irreducible k-points, Gaussian smearing of 0.15 eV and no spin. For each face the learned potential PET-MAD proposed structures, from a basin-hopping search of the registry and the outermost atoms' places, at one orientation of the electrode. Where it found several low ones, they were ranked by three DFT steps each, in a film of 6 cation planes whose middle was held as in the bulk. The whole stack's atoms and its third cell vector were then relaxed in r²SCAN+rVV10, with PET-MAD proposing the steps. Every other method is a single point on that structure. A barrier is the distance from the Fermi level to the film's band edge, extrapolated to its outermost cations along the straight line of the electrostatic potential at its middle's atoms, whose slope is the field. In a polar (001) fluorite that line is fitted with a tail from each face, which falls to 31% a plane, so its field is the one that the middle would have without the faces' distortions. r²SCAN+rVV10's edges are those of a crystal that repeats the film's middle, on a Γ-centred mesh and without spin–orbit coupling. Each other method's edges are those, moved by its difference from r²SCAN+rVV10 in the bulk. r²SCAN+rVV10, PBEsol, LDA and RPBE, whose gaps are too small, are each self-consistent in the whole stack. The values with HSE06's edges keep r²SCAN+rVV10's potential and Fermi level in the stack. The polarisation is the Berry phase of the crystal that repeats the middle, and the displacement field adds the electrons' response to the film's field, by PBEsol's optical permittivity. A layer's offset is null where it lacks a fifth or more of the bulk's anions. A contact is a pair within 1.2 times the sum of its covalent radii, and isn't a bond where anions lie between two metals.", "known_errors": "These ideal interfaces miss our marks against measured ones, which are rough, oxidised and full of defects. Our 52 barriers with HSE06's edges are a mean of 0.6 eV (28%) off, counting three that we couldn't calculate as wholly wrong, and their changes between electrodes 0.47 eV (94%), with 71% of signs right. In GaN the Fermi level always came out too near the valence band, by up to 1.2 eV. In our own tests, HSE06 in the whole stack differed from its edges alone by a mean of 0.15 eV, and by up to 0.7 (25%). An electrode twice as thick moved two stacks' barriers by up to 0.07 eV (3%), and Quantum ESPRESSO matched VASP's PBEsol barriers to a mean of 0.01 eV (under 1%). The barriers' changes on switching also miss our mark. Eight are a mean of 0.7 eV (130%) from measured ones, which is worse than guessing no change. SrRuO₃'s screening length on BaTiO₃ is 2.1 and 3.4 times two measured ones. An electrode twice as thick moved two stacks' changes by 0.05 eV (14 and 10%). Faces of nearly the same energy can have very different barriers, and the search can miss a lower one. Between HfO₂, Hf₀.₅Zr₀.₅O₂ and ZrO₂ on one electrode, beyond the usual shift between those films, 30% of the barriers differed by over 0.25 eV (14% of their mean), and the worst by 2.5 eV, which can reverse the change on switching. So such a difference may come from the face that was found, and not from the film or electrode.", "numerical_checks": "The relaxation took 17 DFT points, and left a largest force of 0.036 eV/Å. A single point with spin ended with moments of up to 1.20 µB, on V, and an energy 0.699 eV a cell lower. A finer k-mesh moves PBEsol's barriers by up to 0.001 eV (0.0% of its gap), and the voltage across the film from 0.839 to 0.839 V (by 0%). Spin moves r²SCAN+rVV10's barriers by up to 0.063 eV (1.6% of its gap), and the voltage across the film from 0.967 to 1.018 V (by 5%).", "the_film's_bulk": {"lattice": "stress-free", "atoms_in_its_cell": 28, "that_cell's_r²SCAN+rVV10_edges_A": [8.374, 8.395, 4.972], "angles_deg": [90.0, 90.0, 120.0], "gaps_eV": {"r²SCAN+rVV10": 3.91, "PBEsol": 3.4, "LDA": 3.35, "RPBE": 3.53, "TASK": 4.55, "HSE06": 4.85}, "the_polar_phase's_r²SCAN+rVV10_polarisation_across_the_film_uC_per_cm2": 123.4, "its_PBEsol_optical_permittivity": 5.12}, "the_electrodes": {"crystal": "rock-salt VN", "face": "V-ended VN(111)", "r²SCAN+rVV10_bulk_a_b_c_A": [4.097, 4.097, 4.097], "principal_strains_to_fit_the_film_percent": [-3.4, -3.7], "atomic_planes": 9, "atoms_in_its_first_plane": {"V": 9}}, "on_switching": {"about": "The downward state is the upward one inverted. Each polarity has its own lowest interfaces, so these include any change in their bonding or registry, which a real electrode may not follow. The effective screening length is ε₀ times the barrier's change over the displacement field's, and is negative where that bonding outweighs the imperfect screening.", "either_electrode": {"electron_barrier_with_the_polarisation_pointing_away_less_towards_it_eV": {"r²SCAN+rVV10": -0.97, "PBEsol": -0.84, "LDA": -0.82, "RPBE": -0.88, "the_methods_agree_in_sign": "yes", "PBEsol_on_a_finer_k-mesh": -0.84, "r²SCAN+rVV10_with_spin": -1.02}, "r²SCAN+rVV10_effective_screening_length_A": -0.033}}, "polarised_upwards": {"outcome": "It stays polar, with 103% of the bulk's polarisation across its middle.", "between_the_outermost_cation_planes_A": 17.5, "barriers_at_the_bottom_and_top_eV": {"HSE06's edges on r²SCAN+rVV10's line-up": {"for_electrons": [1.46, 2.43], "for_holes": [3.41, 2.45]}, "r²SCAN+rVV10": {"for_electrons": [1.13, 2.1], "for_holes": [2.8, 1.83]}, "PBEsol": {"for_electrons": [0.94, 1.78], "for_holes": [2.49, 1.65]}, "LDA": {"for_electrons": [0.9, 1.72], "for_holes": [2.47, 1.65]}, "RPBE": {"for_electrons": [1.01, 1.89], "for_holes": [2.55, 1.67]}, "PBEsol_on_a_finer_k-mesh": {"for_electrons": [0.94, 1.78], "for_holes": [2.49, 1.65]}, "r²SCAN+rVV10_with_spin": {"for_electrons": [1.15, 2.16], "for_holes": [2.79, 1.77]}}, "upward_field_in_the_film_MV_per_cm": {"r²SCAN+rVV10": 5.5, "PBEsol": 4.8, "LDA": 4.7, "RPBE": 5.0}, "r²SCAN+rVV10_in_the_middle": {"upward_polarisation_of_its_structure_at_no_field_uC_per_cm2": 126.8, "upward_displacement_field_uC_per_cm2": 129.3, "strain_across_the_film_percent": 0.3}, "r²SCAN+rVV10_cation_planes_from_the_bottom": {"height_A": [0.0, 2.49, 4.98, 7.47, 9.96, 12.46, 14.96, 17.5], "cations'_offset_above_their_layer's_anions_A": [0.6, 0.57, 0.58, 0.58, 0.57, 0.58, 0.58, 0.61], "that_offset_in_the_bulk_A": [0.56, 0.56, 0.56, 0.56, 0.56, 0.56, 0.56, 0.56], "states_at_the_Fermi_level_per_eV_and_cation": [0.023, 0.0019, 0.0002, 2.7e-05, 7.2e-05, 0.00057, 0.0059, 0.028], "cations'_mean_Bader_charge_e": [2.29, 2.33, 2.33, 2.32, 2.32, 2.33, 2.32, 1.91]}, "r²SCAN+rVV10_interfaces": {"bottom": {"outermost_cations_to_the_electrode's_first_plane_A": 2.46, "that_plane's_buckling_A": 0.42, "outermost_non-metals'_heights_beyond_those_cations_A": {"N": [0.27, 0.49, 0.64, 0.68, 0.69, 0.71, 0.73]}, "contacts_from_the_film_to_the_electrode": [{"pair": "N–V", "per_nm2": 19.7, "shortest_and_mean_A": [2.07, 2.21]}, {"pair": "Al–V", "per_nm2": 21.4, "shortest_and_mean_A": [2.54, 2.87]}, {"pair": "Sc–V", "per_nm2": 6.6, "shortest_and_mean_A": [2.71, 3.03]}], "Bader_charge_of_the_electrode's_nearer_half_e_per_nm2": 5.11, "outermost_non-metals'_mean_Bader_charges_e": {"N": -2.19}, "search": "PET-MAD relaxed 192 structures, and DFT tried 3. In J/m² over the chosen one they had 0.00, 0.08, 0.14 in r²SCAN+rVV10, roughly, and 0.00, 0.16, 0.23 on PET-MAD."}, "top": {"outermost_cations_to_the_electrode's_first_plane_A": 2.51, "that_plane's_buckling_A": 0.6, "outermost_non-metals'_heights_beyond_those_cations_A": {"N": [-0.69, -0.67, -0.67, -0.67, -0.66, -0.61, -0.31]}, "contacts_from_the_film_to_the_electrode": [{"pair": "N–V", "per_nm2": 1.6, "shortest_and_mean_A": [2.56, 2.56]}, {"pair": "Al–V", "per_nm2": 23.0, "shortest_and_mean_A": [2.66, 2.91]}, {"pair": "Sc–V", "per_nm2": 9.9, "shortest_and_mean_A": [2.74, 3.49]}], "Bader_charge_of_the_electrode's_nearer_half_e_per_nm2": -1.42, "outermost_non-metals'_mean_Bader_charges_e": {"N": -2.33}, "search": "PET-MAD relaxed 192 structures, and DFT tried 4. In J/m² over the chosen one they had 0.00, 0.01, 0.32, 0.35 in r²SCAN+rVV10, roughly, and 0.00, 0.02, 0.12, 0.12 on PET-MAD."}}, "r²SCAN+rVV10_structure": {"formula": "N92Sc8Al48V45", "cell_A": [[8.374, 0.0, 0.0], [-4.201, 7.268, 0.0], [1.704, 3.827, 32.119]], "only_these_atoms_are_printed": "those from 0.7 Å inside the outermost cations' planes to 3.7 Å outside", "atoms_x_y_z_A": "N 2.03 2.25 -3.65; N -3.54 7.20 -3.64; N -0.78 7.15 -3.57; N 4.93 2.30 -3.56; N -2.26 4.69 -3.53; N -0.71 2.46 -3.50; N 3.42 4.70 -3.49; N 0.77 4.82 -3.41; V 7.62 0.79 -2.62; V 4.85 0.62 -2.61; V 3.50 3.04 -2.55; V -0.84 5.47 -2.54; V 0.82 3.18 -2.48; V 4.76 5.64 -2.42; V 2.01 0.65 -2.39; V 2.26 5.82 -2.34; V 6.24 3.08 -2.20; N 0.76 6.68 -0.73; N 7.11 1.72 -0.71; N -1.79 4.69 -0.69; N 3.54 5.46 -0.68; N 4.31 2.59 -0.64; N 1.16 3.61 -0.49; N 2.04 0.56 -0.27; Sc 0.02 0.16 -0.10; Al -1.05 6.37 -0.03; Al 2.49 2.33 -0.02; Al 5.42 1.19 0.00; Al 4.84 4.28 0.01; Al -0.58 3.31 0.04; Al 1.81 5.26 0.10; N -0.52 3.25 16.81; N -1.00 6.25 16.83; N 2.54 2.39 16.83; N 5.40 1.20 16.84; N 4.92 4.35 16.84; N 1.90 5.31 16.89; N -0.08 0.18 17.19; Al 0.72 6.68 17.44; Al -1.68 4.61 17.47; Al 4.30 2.64 17.49; Al 1.26 3.61 17.51; Al 3.67 5.62 17.51; Al 7.13 1.65 17.51; Sc 2.00 0.53 17.58; V 7.87 0.34 19.71; V 2.17 5.32 19.84; V 5.08 0.46 19.94; V -0.54 5.35 19.97; V 5.07 5.27 19.98; V 6.46 2.84 20.10; V 3.64 2.87 20.11; V 0.92 2.88 20.15; V 2.29 0.44 20.30; N 3.64 6.10 20.97; N 6.54 1.22 21.04; N -0.52 3.71 21.06; N 5.06 3.69 21.10; N 0.90 6.15 21.10; N 2.31 3.79 21.12; N 0.80 1.18 21.12; N 3.73 1.27 21.18; N -1.93 6.07 21.19"}}, "run_times": ["r²SCAN+rVV10 relaxation of the film's bulk crystal in VASP (28 atoms): 7,406 s on 32 vCPUs (AMD EPYC).", "r²SCAN+rVV10, PBEsol, LDA, RPBE, TASK band edges of the film's bulk crystal in VASP (28 atoms): 233 s on 32 vCPUs (AMD EPYC).", "HSE06 band edges of the film's bulk crystal in VASP (28 atoms): 884 s on 32 vCPUs (AMD EPYC).", "r²SCAN+rVV10 Berry phases and PBEsol optical permittivity of the film's bulk crystal in VASP (28 atoms): 1,209 s on 32 vCPUs (AMD EPYC).", "r²SCAN+rVV10 relaxation of an electrode's bulk crystal in VASP (8 atoms): 736 s on 16 vCPUs (AMD EPYC).", "search for an interface's structure with the learned potential PET-MAD, 2 runs (137 atoms): 596 to 780 s each on 32 vCPUs (AMD EPYC).", "first relaxation of a capacitor with the learned potential PET-MAD, 7 runs (165 to 193 atoms): 16 to 25 s each on 8 vCPUs (AMD EPYC).", "r²SCAN+rVV10 relaxation of a capacitor in VASP, with steps from PET-MAD, 9 runs (165 to 193 atoms): 3,911 to 10,252 s each on 32 vCPUs (AMD EPYC, Intel Xeon).", "r²SCAN+rVV10 single point of a capacitor in VASP, with Bader charges by critic2 (193 atoms): 2,838 s on 32 vCPUs (AMD EPYC).", "PBEsol, LDA, RPBE single points of a capacitor in VASP (193 atoms): 1,851 s on 32 vCPUs (Intel Xeon).", "PBEsol single point of a capacitor in VASP (193 atoms): 1,963 s on 32 vCPUs (AMD EPYC).", "r²SCAN+rVV10 single point of a capacitor with spin in VASP (193 atoms): 6,581 s on 32 vCPUs (Intel Xeon).", "single points of a capacitor in VASP, with no result: 2,389 s on 32 vCPUs (AMD EPYC).", "r²SCAN+rVV10 band edges and Berry phase of a crystal that repeats the film's middle in VASP (28 atoms): 138 s on 32 vCPUs (AMD EPYC)."]}